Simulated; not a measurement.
{"formula": "C14H12BrNO", "space_group": "P-1", "property": "relaxed structure and formation energy", "method": {"name": "r²SCAN+rVV10", "program": "dft", "known_error": "On molecular and organic crystals with hydrogen in our tests, none with a Hubbard U, it put 14 formation energies 0.1 eV per atom below their measured enthalpies, and made volumes 5% too small, on average. Its competing phases and elements may have used any of our builds. Put on one zero, their energies agreed within 0.13 meV per atom in nine of ten, but about one magnetic run in fifty ended in another state."}, "notes": ["The hull is built from a list of measured and predicted phases of these elements, in the same method. Most of those were relaxed by a learned potential and then loosely by DFT, which in a few left the potential's cell as it was.", "The formation energy leaves out zero-point energy, which matters with so much hydrogen, and in our tests those of compounds rich in N–H bonds lay 0.06 to 0.19 eV per atom below their measured enthalpies.", "The cohesive energy is relative to free atoms, and not to free molecules.", "An organic compound can lie far above the hull and still keep, since its bonds change only over high barriers.", "The groups are judged by their atoms' distances, and leave out bonds to metals.", "A label such as C1 counts that element's sites, in the structure's order.", "The formation energy is relative to graphite, H₂ molecules, O₂ molecules, N₂ molecules and solid Br₂.", "Our list of phases has no other structure of this formula, so none was compared.", "In a crystal of molecules, the gap in r²SCAN+rVV10 was typically 35 to 45% narrower than by G₀W₀ in our tests."], "structure": {"cell": {"a": 5.601, "b": 7.244, "c": 14.146, "alpha": 99.37, "beta": 91.84, "gamma": 95.56}, "sites": [["C", "2i", 0.0021, 0.266, 0.0785], ["C", "2i", 0.0292, 0.7936, 0.3028], ["C", "2i", 0.0302, 0.7164, 0.7493], ["C", "2i", 0.0549, 0.2581, 0.9061], ["C", "2i", 0.0764, 0.8104, 0.4008], ["C", "2i", 0.101, 0.3171, 0.1731], ["C", "2i", 0.0999, 0.2511, 0.5409], ["C", "2i", 0.1963, 0.2848, 0.7379], ["C", "2i", 0.2357, 0.8195, 0.9351], ["C", "2i", 0.2533, 0.3099, 0.8422], ["C", "2i", 0.2636, 0.8032, 0.7647], ["C", "2i", 0.3248, 0.3283, 0.581], ["C", "2i", 0.3664, 0.855, 0.8568], ["C", "2i", 0.3727, 0.3443, 0.6788], ["H", "2i", -0.002, 0.1067, 0.8843], ["H", "2i", 0.0486, 0.3277, 0.3226], ["H", "2i", 0.1015, 0.6681, 0.1083], ["H", "2i", 0.0607, 0.2365, 0.4644], ["H", "2i", 0.169, 0.842, 0.2588], ["H", "2i", 0.2509, 0.8717, 0.4323], ["H", "2i", 0.2827, 0.3858, 0.1841], ["H", "2i", 0.306, 0.3692, 0.0179], ["H", "2i", 0.321, 0.8562, 1.0064], ["H", "2i", 0.4632, 0.375, 0.5359], ["H", "2i", 0.4526, 0.5968, 0.2894], ["H", "2i", 0.4506, 0.0795, 0.132], ["O", "2i", 0.4538, 0.3717, 0.8772], ["N", "2i", 0.139, 0.3009, 0.0042], ["Br", "2i", 0.4435, 0.8462, 0.657]], "relaxed_in": "r²SCAN+rVV10", "before_relaxation": {"source": "a measured one from the Crystallography Open Database", "space_group": "P-1", "cell": {"a": 5.761, "b": 7.569, "c": 14.227, "alpha": 99.37, "beta": 91.22, "gamma": 96.78}, "sites": [["C", "2i", 0.0071, 0.2649, 0.0777], ["C", "2i", 0.0199, 0.7858, 0.3022], ["C", "2i", 0.0314, 0.7235, 0.7534], ["C", "2i", 0.0631, 0.2622, 0.906], ["C", "2i", 0.0652, 0.8025, 0.3986], ["C", "2i", 0.0992, 0.3101, 0.1712], ["C", "2i", 0.1064, 0.2566, 0.5439], ["C", "2i", 0.197, 0.2903, 0.7383], ["C", "2i", 0.2221, 0.8186, 0.9356], ["C", "2i", 0.2535, 0.3134, 0.8421], ["C", "2i", 0.2574, 0.8076, 0.7686], ["C", "2i", 0.3209, 0.3305, 0.5832], ["C", "2i", 0.3534, 0.8543, 0.8592], ["C", "2i", 0.3667, 0.3481, 0.6794], ["H", "2i", 0.0091, 0.1344, 0.8889], ["H", "2i", 0.0323, 0.3106, 0.3084], ["H", "2i", 0.0679, 0.6717, 0.1027], ["H", "2i", 0.0761, 0.2462, 0.4786], ["H", "2i", 0.1363, 0.826, 0.2636], ["H", "2i", 0.2116, 0.8537, 0.4251], ["H", "2i", 0.2529, 0.3643, 0.1823], ["H", "2i", 0.2859, 0.3497, 0.0177], ["H", "2i", 0.2883, 0.8512, 0.9971], ["H", "2i", 0.4373, 0.3694, 0.5443], ["H", "2i", 0.4864, 0.6004, 0.2947], ["H", "2i", 0.4934, 0.0901, 0.1305], ["O", "2i", 0.4484, 0.3725, 0.8752], ["N", "2i", 0.144, 0.3011, 0.0044], ["Br", "2i", 0.4374, 0.8528, 0.6625]]}}, "values": {"formation_energy_eV_per_atom": -0.069, "energy_above_hull_meV_per_atom": 232, "cohesive_energy_eV_per_atom": 5.07, "band_gap_eV": 2.01, "gap_is_direct": true, "least_direct_gap_eV": 2.01, "density_g_per_cm3": 1.71, "volume_Å3_per_atom": 9.71, "magnetic_order": "none", "covalent_groups_of_non_metals_per_formula_unit": {"C14H12BrNO": 1}, "dimensions_of_bonding": 0, "is_polar": false, "nearest_neighbours_Å": {"H–N": 1.01, "C–H": 1.08, "C–O": 1.23, "C–N": 1.36, "C–C": 1.38, "C–Br": 1.9}, "neighbours": {"C1": "1 N at 1.36 Å and 2 C at 1.41 Å", "C2, C3, C5, C6, C7, C9, C12, C13 and C14": "1 H at 1.08 Å and 2 C at 1.38 to 1.41 Å (C–C–C 119 to 121°)", "C4": "2 H at 1.10 Å (106° apart), 1 N at 1.43 Å and 1 C at 1.51 Å (N–C–C 110°)", "C8": "3 C (2 at 1.40 and 1 at 1.48 Å)", "C10": "1 O at 1.23 Å and 2 C at 1.48 and 1.51 Å", "C11": "2 C at 1.39 Å (121° apart) and 1 Br at 1.90 Å", "H1, H2, H3, H4, H5, H6, H7, H9, H10, H11 and H12": "1 C at 1.08 to 1.10 Å", "H8": "1 N at 1.01 Å, facing 1 O at 2.45 Å (N–H···O 144°)", "O": "1 C at 1.23 Å", "N": "1 H at 1.01 Å and 2 C at 1.36 and 1.43 Å (C–N–C 124°)", "Br": "1 C at 1.90 Å"}, "lowest_mixture_of_other_formulas": [{"formula": "C", "share_of_atoms": 0.431}, {"formula": "CH4", "space_group": "I-43m", "share_of_atoms": 0.259, "formation_energy_eV_per_atom": -0.258, "structure_is_from": "the Materials Project"}, {"formula": "NH4Br", "space_group": "P-43m", "share_of_atoms": 0.207, "formation_energy_eV_per_atom": -0.6, "structure_is_from": "the Materials Project"}, {"formula": "H2O", "space_group": "R-3", "share_of_atoms": 0.103, "formation_energy_eV_per_atom": -1.067, "structure_is_from": "the Materials Project"}], "energy_above_that_mixture_meV_per_atom": 232}, "measured": ["Measured at an unlisted temperature: a = 5.761 Å, b = 7.569 Å, c = 14.227 Å, α = 99.37°, β = 91.22° and γ = 96.78° (Saraogi et al., Acta Crystallographica E, 2003; COD 2202207). The relaxed volume is 7.3% smaller. In the measured cell, the relaxed fractional coordinates put every atom but H within 0.10 Å of its measured place, and every H within 0.26 Å. A measured place of H is often rough, above all where it was found with X-rays, which hardly see H and put it too near the atom that it is bonded to."], "notes_on_the_results": {"notes": ["DFT reaches this structure both by itself and after a learned potential has taken the relaxation's first steps. No distortion of lower symmetry was looked for, except any that an order of spins or orbitals brings, so the crystal may be unstable against one.", "Its volume ends 7% smaller than in the measured structure from which it began. The calculation leaves out thermal and zero-point expansion.", "The strongest bonds, judged by their lengths, form separate C₁₄H₁₂ONBr groups, and the shortest contact between those is H–H at 2.08 Å. Between atoms other than H it is O–N at 3.32 Å.", "No moments survive from a start with parallel spins.", "The band gap is direct, at the zone-boundary point k = (0.5, −0.5, 0.5). The valence bands are as high at the zone-boundary point k = (0.5, −0.5, 0), to within 0.01 eV. Here k is in the reciprocal axes of the conventional cell."]}, "run_times": {"relaxation_and_ground_state": ["The learned potential PET-MAD, first guess at the structure, which DFT may not use (58 atoms): 40 s on 4 vCPUs (AMD EPYC).", "r²SCAN+rVV10 single point, 2 runs (58 atoms, 18 k-points, spin-polarised): 13 to 14 s each on 16 vCPUs (AMD EPYC).", "r²SCAN+rVV10 relaxation, 5 runs (58 atoms): from 10 s (24 k-points, 2 steps) to 37 s (18 k-points, 13 steps) on 16 vCPUs (AMD EPYC), summing to 1.7 min.", "r²SCAN+rVV10 single point with band energies, 2 runs (58 atoms, 24 k-points): 11 s (bands at 23 k-points) and 16 s (bands at 54 k-points) on 16 vCPUs.", "Together these used 45 vCPU-minutes."]}}